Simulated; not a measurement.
{"formula": "Nb2WB2", "space_group": "P4/mbm", "property": "relaxed structure and formation energy", "method": {"name": "r²SCAN", "program": "dft", "known_error": "On alloys and other crystals with few anions or none in our tests, it missed measured formation enthalpies by 0.05 eV per atom and volumes by 1.5% on average. Its competing phases and elements may have used one too. Put on one zero, their energies agreed within 0.13 meV per atom in nine of ten, but about one magnetic run in fifty ended in another state."}, "notes": ["A learned potential took the relaxation's first steps, and DFT finished it. No distortion of lower symmetry was looked for, except any that an order of spins or orbitals brings, so the crystal may be unstable against one.", "The values with spin–orbit coupling rest on a further run, with no atom moved. All the others leave it out.", "The hull is built from a list of measured and predicted phases of these elements, in the same method. Most of those were relaxed by a learned potential and then loosely by DFT, which in a few left the potential's cell as it was.", "In our tests the cohesive energies of 22 transition metals missed by 0.4 eV per atom on average, and a compound carries its elements' errors in proportion.", "The states at the Fermi level are averaged over about 0.1 eV.", "The formation energy is relative to bcc Nb, bcc W and α-rhombohedral B.", "Our list of phases has no other structure of this formula, so none was compared."], "values": {"formation_energy_eV_per_atom": -0.686, "energy_above_hull_meV_per_atom": 0, "cohesive_energy_eV_per_atom": 7.33, "band_gap_eV": 0.0, "states_at_fermi_level_per_eV_per_atom": 0.25, "unenhanced_sommerfeld_coefficient_mJ_per_K2_per_mol_of_atoms": 0.59, "density_g_per_cm3": 10.6, "volume_Å3_per_atom": 12.26, "magnetic_order": "none", "formation_energy_with_spin_orbit_eV_per_atom": -0.682, "band_gap_with_spin_orbit_eV": 0.0, "states_at_fermi_level_with_spin_orbit_per_eV_per_atom": 0.23, "dimensions_of_bonding": 3, "is_polar": false, "nearest_neighbours_Å": {"B–B": 1.9, "Nb–B": 2.44, "W–B": 2.48}, "neighbours": {"Nb": "6 B (4 at 2.44 and 2 at 2.46 Å), 4 W at 2.78 Å and 7 Nb (1 at 3.07, 4 at 3.18 and 2 at 3.28 Å)", "W": "4 B at 2.48 Å, 8 Nb at 2.78 Å and 2 W at 3.28 Å", "B": "1 B at 1.90 Å, 6 Nb (4 at 2.44 and 2 at 2.46 Å) and 2 W at 2.48 Å"}, "lowest_mixture_of_other_formulas": [{"formula": "NbB", "space_group": "Cmcm", "share_of_atoms": 0.8, "formation_energy_eV_per_atom": -0.851, "structure_is_from": "the Materials Project"}, {"formula": "W", "share_of_atoms": 0.2}], "energy_above_that_mixture_meV_per_atom": -6}, "structure": {"cell": {"a": 6.11, "c": 3.284}, "sites": [["Nb", "4g", 0.1778, 0.6778, 0], ["W", "2b", 0, 0, 0.5], ["B", "4h", 0.3901, 0.8901, 0.5]], "relaxed_in": "r²SCAN", "before_relaxation": {"source": "a calculated one from the Alexandria database", "space_group": "P4/mbm", "cell": {"a": 6.143, "c": 3.301}, "sites": [["Nb", "4g", 0.1776, 0.6776, 0], ["W", "2b", 0, 0, 0.5], ["B", "4h", 0.39, 0.89, 0.5]]}}, "notes_on_the_results": {"notes": ["The relaxed crystal is itself among the listed phases, one built by analogy with a form of Nb₂MoB₂.", "No lower state came from starting with parallel spins.", "Its electrons could fill whole bands, but these overlap the next by at least 0.80 eV."]}, "run_times": {"relaxation_and_ground_state": ["The learned potential PET-MAD, first guess at the structure, which DFT may not use (10 atoms): 16 s on 4 vCPUs (Intel Xeon).", "r²SCAN single point, 5 runs (10 atoms): from 7 s (72 k-points, spin-polarised) to 17 s (704 k-points) on 4 vCPUs (AMD EPYC), summing to 60 s.", "r²SCAN relaxation (10 atoms, 300 k-points, 6 steps): 16 s on 4 vCPUs (AMD EPYC).", "r²SCAN single point with band energies, 2 runs (10 atoms, 350 k-points): 9 s (bands at 183 k-points) and 15 s (bands at 554 k-points) on 16 vCPUs (AMD EPYC).", "r²SCAN single point with band energies, 2 runs (10 atoms, 350 k-points): 8 s (bands at 13 k-points) and 10 s (bands at 7 k-points) on 4 vCPUs (AMD EPYC).", "r²SCAN single point with density of states (10 atoms, 225 k-points, 1,800-point k-mesh for the density of states): 13 s on 4 vCPUs (AMD EPYC).", "r²SCAN+SOC single point with density of states (10 atoms, 225 k-points, 1,800-point k-mesh for the density of states): 18 s on 16 vCPUs (AMD EPYC).", "Together these used 19 vCPU-minutes."]}}